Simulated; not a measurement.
{"formula": "SrLaPS", "space_group": "R3m", "property": "surface energy and band edges", "of": {"face": "(1 0 -1 7)", "terminations": ["half a plane of S, with La at 0.60 Å beneath it as cut", "half a plane of S, with Sr at 0.64 Å beneath it as cut"]}, "method": {"name": "r²SCAN+rVV10 on a slab", "program": "dft"}, "notes": ["The cut leaves half of one plane on each side, and a face that ends in a whole plane can have very different values.", "The cut breaks 5.2 La–S (3.04 Å), 5.2 Sr–S (3.07 Å), 2.1 La–P (2.92 Å) and 2.1 Sr–P (3.08 Å) bonds per nm², for the two new faces together.", "The slab's two sides differ, so its energy and stress are their means, and any pair of numbers is in the order of the terminations.", "The slab is bare and stoichiometric. A learned potential (PET-OMat) chose its cut.", "The remaining notes are on the crystal's structure and ground state.", "The gap in r²SCAN+rVV10 is typically 20 to 30% too narrow, by our tests."], "caution": "Some of these results are doubtful; see the notes after them.", "values": {"mean_surface_energy_J_per_m2": null, "ionisation_energy_eV": null, "electron_affinity_eV": null}, "structure": {"cell": {"a": 4.286, "c": 20.951}, "sites": [["Sr", "3a", 0, 0, 0], ["La", "3a", 0, 0, 0.4956], ["P", "3a", 0, 0, 0.7546], ["S", "3a", 0, 0, 0.2467]], "relaxed_in": "r²SCAN+rVV10", "starting_structure": "a calculated one from the Alexandria database", "slab": {"atoms": 80, "thickness_A": 23.3, "surface_cell": {"a": 8.57, "b": 11.33, "gamma": 100.9}}}, "ground_state": {"method": "r²SCAN+rVV10", "program": "dft", "energy_above_hull_meV_per_atom": 67, "magnetic_order": "none"}, "notes_on_the_results": {"notes": ["As cut, the slab has an electric field inside, from a polar cut or from charge that passes between its sides, and it wasn't relaxed. Another termination of this face needn't have one. Such a field tilts a slab's levels, and makes its energy depend on its thickness. So its figures are unreliable, and none is given as a value."], "on_the_method": {"known_error": "None applies, since it gives no value."}}, "run_times": {"this_property": ["The learned potential PET-OMat, first guess at the structure, which DFT may not use (4 atoms): 9 s on 4 vCPUs (Intel Xeon).", "The learned potential PET-OMat, screening and relaxations of candidate slabs, 4 runs (at most 128 atoms): from 25 s (1 face) to 91 s (13 faces) on 16 vCPUs, summing to 3.1 min.", "r²SCAN+rVV10 single point, 8 runs (cell with vacuum): from 8 s (28 atoms, 9 k-points) to 51 s (80 atoms, 6 k-points) on 16 vCPUs, summing to 3.9 min.", "r²SCAN+rVV10 single point, 6 runs: from 11 s (4 atoms, 120 k-points) to 70 s (4 atoms, 2,002 k-points) on 4 vCPUs (Intel Xeon), summing to 2.5 min.", "r²SCAN+rVV10 relaxation in a fixed cell, 2 runs (9 k-points, cell with vacuum, 4 steps): 20 s (40 atoms) and 37 s (28 atoms) on 16 vCPUs.", "r²SCAN+rVV10 single point with band energies (40 atoms, 16 k-points, bands at 20 k-points, cell with vacuum): 67 s on 16 vCPUs (Intel Xeon).", "r²SCAN+rVV10 single point with band energies, 2 runs (4 atoms, bands at 1 k-point): 4 s (64 k-points) and 8 s (196 k-points) on 4 vCPUs (Intel Xeon).", "HSE06 single point with band energies (4 atoms, 196 k-points, bands at 1 k-point): 8 s on 16 vCPUs (AMD EPYC).", "HSE06 single point (28 atoms, 9 k-points, cell with vacuum): 1.8 min on 16 vCPUs (Intel Xeon).", "Together these used 3.1 vCPU-hours.", "These runs were for 5 cuts of its faces together."]}}